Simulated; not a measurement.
{"formula": "IrAs3O9", "space_group": "P-1", "property": "spin–orbit splittings at the band edges", "method": {"name": "r²SCAN with spin–orbit coupling", "program": "dft", "known_error": "In our tests on 11 semiconductors with no atom heavier than tellurium, r²SCAN's split-off energies were typically 5% under the measured ones (in Carrier and Wei, arXiv:cond-mat/0403409), while its gaps are usually too narrow, and its spin splittings have had only one test against measurement (Sakano et al., arXiv:1205.3005)."}, "notes": ["The bands, and so the gap, were made self-consistent with spin–orbit coupling, with no atom moved.", "The crystal has an inversion, which with time reversal keeps every level twofold, so no band's spins are split.", "Coordinates of k are in the reciprocal axes of the conventional cell.", "The remaining notes are on the crystal's structure and ground state.", "In our tests on compounds of Rh, Ir, Pd, Pt or Au with oxygen or a halogen, the gap in r²SCAN was typically 30 to 50% narrower than HSE06's, which may itself be too wide.", "With spin–orbit coupling a gap in r²SCAN is usually too narrow, so it needn't be nearer the real one than the gap without."], "structure": {"cell": {"a": 5.227, "b": 7.507, "c": 10.478, "alpha": 96.95, "beta": 93.08, "gamma": 92.76}, "sites": [["Ir", "1a", 0, 0, 0], ["Ir", "1g", 0, 0.5, 0.5], ["As", "2i", 0.2212, 0.3113, 0.2286], ["As", "2i", 0.4679, 0.036, 0.8201], ["As", "2i", 0.4982, 0.3387, 0.6356], ["O", "2i", 0.0715, 0.2596, 0.0845], ["O", "2i", 0.079, 0.2932, 0.3651], ["O", "2i", 0.1594, 0.069, 0.8384], ["O", "2i", 0.1834, 0.3643, 0.6313], ["O", "2i", 0.3262, 0.8846, 0.057], ["O", "2i", 0.3374, 0.6485, 0.4953], ["O", "2i", 0.3541, 0.5286, 0.2276], ["O", "2i", 0.4522, 0.8733, 0.3198], ["O", "2i", 0.4988, 0.1891, 0.2342]], "relaxed_in": "r²SCAN", "starting_structure": "a guess, made by putting other elements into another crystal's structure, and relaxing or resizing it with learned potentials"}, "values": {"r²SCAN_gap_without_the_coupling_eV": 1.39, "r²SCAN_gap_with_the_coupling_eV": 1.23, "valence_top_at": "zone-boundary point k = (0.5, −0.5, 0.5)", "conduction_bottom_at": "Γ", "valence_spin_splitting_meV": 0, "valence_spin_splitting_coefficient_α_eV_Å": 0, "conduction_spin_splitting_meV": 0, "conduction_spin_splitting_coefficient_α_eV_Å": 0}, "ground_state": {"method": "r²SCAN", "program": "dft", "energy_above_hull_meV_per_atom": 77, "magnetic_order": "none"}, "notes_on_the_results": {"notes": ["Without the coupling, the valence edge at the zone-boundary point k = (0.5, −0.5, 0.5) has three levels within 296 meV. With it, the second pair of levels there lies 197 meV lower than the first, and the third 515 meV lower. The closest fit to one threefold level has a split-off energy of 359 meV. That doesn't count as a value, since without the coupling another level lies only 102 meV beyond them, and may be among those pairs.", "Without the coupling, the conduction edge isn't a threefold level that lies clear of the other bands, so it gets no split-off energy."]}, "run_times": {"this_property": ["r²SCAN+SOC single point with band energies (26 atoms, 24 k-points, with a search for the band edges over many further k-points): 25 s on 16 vCPUs (AMD EPYC)."]}}